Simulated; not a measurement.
{"formula": "Sc2VCo3", "space_group": "P6_3/mmc", "property": "magnetic ground state among collinear orders", "method": {"name": "r²SCAN", "program": "dft", "known_error": "On metals of V to Ni other than oxides and halides in our tests, it told rightly whether a magnet has a net moment or is an antiferromagnet in 82 of 96, made strong magnets' net moments 14% too large on average, and gave moments to 13 of 22 that have no magnetic order. Its competing phases and elements may have used any of our builds. Put on one zero, their energies agreed within 0.13 meV per atom in nine of ten, but about one magnetic run in fifty ended in another state."}, "notes": ["The moments are spins alone, and a site's is that within a sphere whose radius is about 0.4 of its atom's shortest bond.", "r²SCAN puts the magnetic metals Cr, Fe and Co too low in energy beside many of their compounds, so one that has been made can seem unstable, most of all where that element is among its competing phases.", "Plain r²SCAN's moments in the antiferromagnetic metals that we tested were about right where the measured ones are large, but 1 to 2 μB too high where those are about 2 μB or less. Plain r²SCAN also gives moments, small or large, to many metals that have no magnetic order."], "caution": "Some of these results are doubtful; see the notes after them.", "values": {"magnetic_order": "antiferromagnetic", "kind_of_order_is_decided_in_this_method": false, "net_moment_μB_per_formula_unit": 0.0, "site_moments_μB": {"Co": [0.38, -0.38]}, "list_of_orders": [{"order": "the ground state's order (spins opposed in all of the Co–Co pairs at 4.03 Å)", "energy_meV_per_magnetic_atom": -0.4}, {"order": "weak moments (0.1 μB on Co)", "energy_meV_per_magnetic_atom": 0}, {"order": "no moments", "energy_meV_per_magnetic_atom": 0.1}]}, "structure": {"cell": {"a": 5.041, "c": 7.51}, "sites": [["Sc", "4f", "1/3", "2/3", 0.0608], ["V", "2a", 0, 0, 0], ["Co", "6h", 0.8285, 0.657, 0.25]], "relaxed_in": "r²SCAN", "starting_structure": "a calculated one from the Alexandria database"}, "ground_state": {"method": "r²SCAN", "program": "dft", "energy_above_hull_meV_per_atom": 57}, "notes_on_the_results": {"notes": ["By their coarse meshes of k-points, the list's energies can be several meV off.", "The magnetic order is undecided, since the lowest states are too close to rank with confidence. The values are for one of them. Spins are parallel out to 2.59 Å, and opposed in all of the Co–Co pairs at 4.04 Å and in none at 4.37 Å. The spins form alternating (001) layers, 3.8 Å apart. DFT often gives a metal weak moments that the real one lacks, so this one's may not be real.", "This is the lowest state found from 13 collinear starts. The list's distances and energies, per Co, are from rougher runs with fewer k-points, on the structure relaxed from parallel spins. With the two compared states relaxed and with the full k-points, this state lies 0.7 meV per Co below the state without moments."]}}